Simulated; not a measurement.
{"formula": "TiNbVIr", "space_group": "F-43m", "property": "optical response and colour of a metal", "method": {"name": "r²SCAN", "program": "dft", "known_error": "In our tests on 21 metals, its reflectance near 633 nm missed the measured one by 4 percentage points in the median, but by 19 to 28 in copper, TiN and AuAl₂, and in an earlier test by 38 in VN."}, "notes": ["The spectrum is that of independent particles, without local fields or spin–orbit coupling. The free electrons' damping isn't calculated, but taken as 0.1 eV. The transitions between bands are smeared by 0.1 eV, and their lifetimes, which would smooth peaks and dips, are left out.", "A reflectance is a flat surface's at normal incidence, and the colour is that of its mirror reflection in daylight. They and ε are means over polarisations. The film is free-standing and has that mean ε, and the sunlight is AM1.5G. The sphere is far smaller than the wavelength, and a value for a range is a mean over photon energy. The dip is the lowest clear local minimum from 390 to 750 nm, and its place is only rough.", "The lowest plasmon is taken as the first energy at which ε₁ rises through zero with an ε₂ under 2, or under 5 if that zero is sharp. The strongest peak of energy loss can lie far higher. Over 8 eV ε₁ often grazes zero, so the plasmon can be many eV wide, and another zero could have counted. Its energy hasn't been tested against measurement."], "structure": {"cell": {"a": 6.203}, "sites": [["Ti", "4a", 0, 0, 0], ["Nb", "4c", 0.25, 0.25, 0.25], ["V", "4b", 0.5, 0.5, 0.5], ["Ir", "4d", 0.75, 0.75, 0.75]], "relaxed_in": "r²SCAN", "starting_structure": "a calculated one from the Alexandria database"}, "values": {"unscreened_plasma_energy_of_free_electrons_eV": 5.15, "lowest_plasmon_eV": 13.48, "interband_onset_eV": null, "reflectance_percent": {"450 nm": 66, "550 nm": 64, "633 nm": 61, "650 nm": 61}, "permittivity_at_633_nm": {"ε1": -1.6, "ε2": 30}, "dip_in_reflectance": {"wavelength_nm": 410, "reflectance_percent": 56}, "interband_ε2": {"0.5 eV": 84, "0.75 eV": 95, "1 eV": 77, "1.25 eV": 53, "1.5 eV": 38, "2 eV": 30, "3 eV": 17, "5 eV": 15}, "plasmonic_quality_−ε1/ε2_at_633_nm": 0.05, "colour_CIELAB": {"L*": 84, "a*": -2, "b*": -1, "C*": 3}, "sunlight_absorbed_by_an_opaque_piece_percent": 32, "daylight_through_a_10_nm_film_percent": 12, "absorption_of_a_small_sphere_in_water_um2_per_um3": {"400 to 700 nm": 10, "700 to 1350 nm": 3.1}, "mean_interband_ε2_from_800_to_2500_nm": 70}, "ground_state": {"method": "r²SCAN", "program": "dft", "energy_above_hull_meV_per_atom": 86, "magnetic_order": "none"}, "notes_on_the_results": {"notes": ["With the transitions between bands, the lowest plasmon lies at 13.48 eV, where the mean ε₁ rises through zero and ε₂, with the free electrons' part, is 1.5.", "Up to 8 eV, the mean ε₂ of the transitions between bands has a local peak of 18 at 4.8 eV. It is already over 1 at 0.3 eV, the lowest energy that is looked at, so no onset is given. A clear window, in which it stays under 1 just above the plasmon, is looked for only where the plasmon lies under 5 eV.", "Between 0.5 and 5 eV, a small sphere of it in water absorbs with its most prominent peak at 4.52 eV, where its cross-section for each volume is 36 μm² per μm³ and ε is −1.7 + 13i. The sphere's plasmon needs ε₁ near −3.5 and a small ε₂."]}, "run_times": {"this_property": ["r²SCAN single point with independent-particle optics (4 atoms, 1,024 k-points, 67 bands, k·p interpolation between the k-points): 31 s on 4 vCPUs (AMD EPYC)."]}}